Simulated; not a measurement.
{"formula": "GaAl4P5", "space_group": "Imm2", "property": "electric field gradients and quadrupole couplings", "method": {"name": "r²SCAN", "program": "dft", "known_error": "In our tests on 74 crystals, 83 quadrupole couplings of various elements lay typically 10% from the measured ones, and within 25% four times in five, though small ones can be far off."}, "notes": ["The gradients are for atoms at rest. Vzz is the tensor's principal value of largest size. A coupling is the size of eQVzz/h, for the isotope's tabulated quadrupole moment Q (Stone, IAEA, INDC(NDS)-0833, 2021). A site's number counts its element's sites in the structure's order.", "The remaining notes are on the crystal's structure and ground state.", "The gap in r²SCAN is typically 20 to 30% too narrow, by our tests."], "caution": "Some of these results are doubtful; see the notes after them.", "structure": {"cell": {"a": 3.873, "b": 19.354, "c": 5.471}, "sites": [["Ga", "2a", 0, 0, 0], ["Al", "4d", 0, 0.1998, 0.0002], ["Al", "4d", 0, 0.4002, 0], ["P", "2b", 0, 0.5, 0.7497], ["P", "4d", 0, 0.0999, 0.7497], ["P", "4d", 0, 0.3, 0.7502]], "relaxed_in": "r²SCAN", "starting_structure": "a guess, made by putting other elements into another crystal's structure, and relaxing or resizing it with learned potentials"}, "values": {"sites": {"Ga": {"Vzz_1e21_V_per_m2": -0.081, "asymmetry": 0.69, "isotope": "69Ga", "quadrupole_coupling_size_MHz": 0.334, "highest_NQR_line_MHz": 0.179}, "Al1": {"Vzz_1e21_V_per_m2": -0.042, "asymmetry": 0.79, "Vzz_axis": "towards a neighbouring P", "isotope": "27Al", "quadrupole_coupling_size_MHz": 0.151, "highest_NQR_line_MHz": 0.041}, "Al2": {"Vzz_1e21_V_per_m2": 0.077, "asymmetry": 0.75, "Vzz_axis": "towards a neighbouring P", "isotope": "27Al", "quadrupole_coupling_size_MHz": 0.274, "highest_NQR_line_MHz": 0.076}, "P1": {"Vzz_1e21_V_per_m2": -2.27, "asymmetry": 0.94}, "P2": {"Vzz_1e21_V_per_m2": 2.09, "asymmetry": 0.04}, "P3": {"Vzz_1e21_V_per_m2": 0.039, "asymmetry": 0.43}}}, "ground_state": {"method": "r²SCAN", "program": "dft", "energy_above_hull_meV_per_atom": 2, "magnetic_order": "none"}, "notes_on_the_results": {"notes": ["By Löwdin's projections, Al1's p orbital along the axis of Vzz holds 0.58 electrons, and the two across it 0.57 each on average; Al2's p orbital along the axis of Vzz holds 0.57 electrons, and the two across it 0.58 each on average. These counts move charge from anions to cations, so they compare only between sites with like neighbours, and to about 0.03 electron. In our tests an imbalance of under 0.2 electron followed the gradient poorly.", "Where the asymmetry is near 1, Vzz's sign and axis say little."]}, "run_times": {"this_property": ["r²SCAN single point with electric field gradients (10 atoms, 240 k-points): 10 s on 4 vCPUs (AMD EPYC).", "r²SCAN single point (10 atoms, 240 k-points): 17 s on 4 vCPUs (AMD EPYC).", "Together these used 1.8 vCPU-minutes."]}}